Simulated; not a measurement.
{"formula": "ZnFeF5", "space_group": "P2_1/c", "property": "band gap", "method": {"name": "HSE06, without phonons or spin–orbit coupling", "program": "dft", "known_error": "In our tests on 44 magnetic insulators of 3d metals, HSE06 missed the measured gap, mostly an edge of absorption, by 0.7 eV on average, and was usually too wide."}, "notes": ["Whether the gap is direct is judged in the zone of the magnetic cell, which is twice as large as the crystal's primitive cell and folds its bands.", "Excitations within a partly filled d shell can absorb light far below this gap.", "The remaining notes are on the crystal's structure and ground state.", "r²SCAN+U can choose the wrong magnetic order, or give one to a crystal that really has none."], "values": {"band_gap_eV": 4.85, "gap_type": "indirect, but nearly direct", "least_direct_gap_eV": 4.87, "sizes_of_the_largest_moments_within_atomic_spheres_μB": {"Fe": 4.08, "F": 0.1}}, "structure": {"cell": {"a": 5.102, "b": 9.712, "c": 7.465, "beta": 108.78}, "sites": [["Zn", "4e", -0.0092, -0.0063, 0.2763], ["Fe", "4e", 0.407, 0.2394, 0.1246], ["F", "4e", 0.1018, 0.1152, 0.1019], ["F", "4e", 0.1537, 0.108, 0.5177], ["F", "4e", 0.2763, 0.6439, 0.8333], ["F", "4e", 0.3603, 0.5874, 0.2794], ["F", "4e", 0.3619, 0.1931, 0.8618]], "relaxed_in": "r²SCAN+U (U = 2.5 eV on Fe)", "starting_structure": "a calculated one from the Alexandria database"}, "ground_state": {"method": "r²SCAN+U", "program": "dft", "energy_above_hull_meV_per_atom": 54, "band_gap_eV": 3.38, "magnetic_order": "antiferromagnetic"}, "run_times": {"this_property": ["HSE06 single point with band energies (56 atoms, 12 k-points, bands at 6 k-points, spin-polarised): 1.7 min on 32 vCPUs (AMD EPYC)."]}}